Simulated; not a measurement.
{"series": "On bare anatase TiO₂(101), one Ti atom takes one CH₃COO after another", "what_changes": "their number", "about": "These values are gathered from the members' own records, and the series may have further members that aren't given here. A pair of members is compared in the methods that have both. The methods disagree on it if two put it in opposite orders, each by more than any stated margin, and it's otherwise too close to tell if one is within that margin. Signs are counted likewise. A percentage is null where the mean size is within the margin. Agreement between methods doesn't show that they're right.", "quantities": [{"quantity": "the energy to take up the last ligand from its acid, in eV", "methods_and_checks": ["A model of a step in thermal atomic layer etching. Materials and reagents are varied systematically, so this pair needn't be a known or workable etch. Each value is the energy of its equation's right side less the left, so a large positive one is a very unfavourable step. What isn't in square brackets is a gas. Each gas is the one written molecule, though some would condense or form dimers, as those of Al and Ga do strongly. Plane-wave PAW DFT, with no zero-point terms. Learned potentials proposed the structures, r²SCAN+rVV10 converged them, and any other method is a single point on those. RPBE has no dispersion term, so can put a state that dispersion binds, as it does a large adsorbed molecule, far too high. This sort missed our check against whether acetylacetone etches oxide powders continuously, a little or not at all, which tests only an order. Over 9 cases, the energy of an atom's whole removal from one flat face in r²SCAN+rVV10 put 7 of 20 like pairs (35%) in the measured order, where the mark was 75% and chance gives 50%. So these energies alone don't tell which oxides an acid etches. No other acid was tested. Split afterwards, 4 of 6 pairs of one valence were right, but only 3 of the other 14. The likely reason is that these energies lack the entropy of the gas that is used up, and so favour a metal that takes more ligands. With two or more ligands on the atom, one search alone can miss a far lower form. "], "members": [{"member": "1", "note": "[surface] + CH₃COOH → [Ti with 1 CH₃COO, 1 H].", "r²SCAN+rVV10": -1.47, "HSE06-D3(BJ)": -1.34, "rev-vdW-DF2": -1.18, "RPBE": -0.25, "ωB97M-V": -1.42}, {"member": "2", "note": "[Ti with 1 CH₃COO, 1 H] + CH₃COOH → [Ti with 2 CH₃COO, 2 H]. With 2 CH₃COO, 1 of the surface's own O has changed site. That state's energy includes this, on which the methods can differ much.", "r²SCAN+rVV10": -1.48, "HSE06-D3(BJ)": -1.35, "rev-vdW-DF2": -1.25, "RPBE": -0.24, "ωB97M-V": -1.43}, {"member": "3", "note": "[Ti with 2 CH₃COO, 2 H] + CH₃COOH → [Ti with 3 CH₃COO, 3 H]. With 2 CH₃COO, 1 of the surface's own O has changed site. That state's energy includes this, on which the methods can differ much. With 3 CH₃COO, 1 of the surface's own O has changed site. That state's energy includes this, on which the methods can differ much. By a learned potential, the surface with 3 CH₃COO on its Ti atom and 3 H on its O atoms is metastable by about 0.5 eV.", "r²SCAN+rVV10": -0.82, "HSE06-D3(BJ)": -0.67, "rev-vdW-DF2": -0.52, "RPBE": 0.62, "ωB97M-V": -0.77}, {"member": "4", "note": "[Ti with 3 CH₃COO, 3 H] + CH₃COOH → [Ti with 4 CH₃COO, 4 H]. With 3 CH₃COO, 1 of the surface's own O has changed site. That state's energy includes this, on which the methods can differ much. With 4 CH₃COO, the Ti atom has moved 3.1 Å from its site, and is already partly removed. By a learned potential, the surface with 3 CH₃COO on its Ti atom and 3 H on its O atoms is metastable by about 0.5 eV. Its own record lists a doubt.", "r²SCAN+rVV10": -1.1, "HSE06-D3(BJ)": -1.13, "rev-vdW-DF2": -1.02, "RPBE": -0.57, "ωB97M-V": -1.28}], "agreement": {"margin": 0.03, "all methods but RPBE": {"on_each_member's_sign": {"agree": 4, "disagree": 0}, "on_each_pair's_order": {"agree": 5, "disagree": 0, "too_close_to_tell": 1}}, "all methods": {"on_each_member's_sign": {"agree": 3, "disagree": 1}, "on_each_pair's_order": {"agree": 3, "disagree": 2, "too_close_to_tell": 1}}, "HSE06-D3(BJ) against r²SCAN+rVV10": {"on_each_member's_sign": {"agree": 4, "disagree": 0}, "on_each_pair's_order": {"agree": 5, "disagree": 0, "too_close_to_tell": 1}, "mean_difference": 0.095, "mean_absolute_difference_as_percent_of_the_mean_size": 9.0, "mean_absolute_difference_in_changes_between_members_as_percent_of_their_mean_size": 23.0}, "rev-vdW-DF2 against r²SCAN+rVV10": {"on_each_member's_sign": {"agree": 4, "disagree": 0}, "on_each_pair's_order": {"agree": 5, "disagree": 0, "too_close_to_tell": 1}, "mean_difference": 0.225, "mean_absolute_difference_as_percent_of_the_mean_size": 18.5, "mean_absolute_difference_in_changes_between_members_as_percent_of_their_mean_size": 30.6}, "ωB97M-V against r²SCAN+rVV10": {"on_each_member's_sign": {"agree": 4, "disagree": 0}, "on_each_pair's_order": {"agree": 5, "disagree": 0, "too_close_to_tell": 1}, "mean_difference": -0.0075, "mean_absolute_difference_as_percent_of_the_mean_size": 6.8, "mean_absolute_difference_in_changes_between_members_as_percent_of_their_mean_size": 29.4}, "RPBE against r²SCAN+rVV10": {"on_each_member's_sign": {"agree": 3, "disagree": 1}, "on_each_pair's_order": {"agree": 3, "disagree": 2, "too_close_to_tell": 1}, "mean_difference": 1.11, "mean_absolute_difference_as_percent_of_the_mean_size": 91.0, "mean_absolute_difference_in_changes_between_members_as_percent_of_their_mean_size": 117.0}}}]}